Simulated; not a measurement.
{"formula": "BaSrLaWO6", "space_group": "P-1", "property": "orbital make-up of the electronic states", "method": {"name": "r²SCAN+U (U = 3 eV on W), with Löwdin's projections of the states", "program": "our DFT code", "known_error": "In our tests on eleven compounds of Cr to Ni, VASP's U, which acts on other orbitals than our DFT code's, gave the d states 1 to 9 points more of the valence edge, in one made the lowest empty state another band's, and moved the d states' centre up by up to 0.4 eV and the anion's p down by up to 0.6 in the five where those were compared, while another choice of orbitals often changes a share by 10 to 60% of itself."}, "notes": ["Our DFT code projects the states on free atoms' orbitals, made orthogonal by Löwdin's method, and our own script averages over energy, so counts and shares are approximate.", "A shell's centre is the mean energy of the middle 80% of its filled states, over all its element's atoms, and its marks are the means around their 10% and 90% points. Its count includes its share of the bonds, so a formally empty shell has one too.", "What a shell has below the lowest energy that is counted, as in the 2s bands of N, O and F, is left out, so its count can be short.", "Energies are from the valence-band top, and states are counted down to −12 eV, or −17 for Ba 5p. A shell may have gaps between its marks, so its centre is a mean and needn't be a level. Weight in a distant band can pull a mark far out, and the centre too.", "The U lowers the filled states of the shell that it acts on and raises the empty ones, so these figures depend on its size.", "The shares of the highest filled and the lowest empty state are means over any states that are degenerate with them. Those within 0.3 eV can differ, since a flatter band nearby can outweigh that state.", "The rest of the states lies in shells that aren't named, such as most elements' outer s, or in no orbital, as between the atoms. Most metals' empty p shells aren't projected on, so their neighbours' counts and shares take in part of that weight.", "The empty d shells of Ba and Sr are projected on for the shares, and not for the counts.", "The d shells of Ba, Sr and La are wide enough to take in part of the neighbours' states, so their weight in the filled states can be too high.", "The f shell of La is empty in the free atom, so its count is mixed in from other states, and its weight in the filled states depends much on the projection.", "These states are calculated without spin–orbit coupling, which would split Ba 5p and W 5d.", "The remaining notes are on the crystal's structure and ground state.", "The gap in r²SCAN+U may be too narrow, but a U on Mo or W can also open a gap in a crystal that is really a metal.", "The magnetic orders were compared without spin–orbit coupling, which is strong on W, and can change which is lowest.", "r²SCAN+U can choose the wrong magnetic order, or give one to a crystal that really has none.", "A U can give moments to a compound with one d electron that really has none, as it does the metal SrVO₃, and VO₂, whose ions really pair."], "caution": "The crystal's structure or ground state is in some doubt; see the notes after the results.", "structure": {"cell": {"a": 5.998, "b": 6.035, "c": 8.593, "alpha": 90.15, "beta": 89.69, "gamma": 89.9}, "sites": [["Ba", "2i", 0.0035, 0.528, 0.7523], ["Sr", "2i", 0.4968, 0.0356, 0.7474], ["La", "1a", 0, 0, 0], ["La", "1h", 0.5, 0.5, 0.5], ["W", "1b", 0, 0, 0.5], ["W", "1e", 0.5, 0.5, 0], ["O", "2i", 0.0833, 0.0021, 0.2705], ["O", "2i", 0.1787, 0.2607, 0.5322], ["O", "2i", 0.2283, 0.3102, 0.9703], ["O", "2i", 0.2748, 0.8159, 0.5455], ["O", "2i", 0.3284, 0.7641, 0.9533], ["O", "2i", 0.4399, 0.5431, 0.2298]], "relaxed_in": "r²SCAN+U (U = 3 eV on W)", "starting_structure": "a calculated one from the Materials Project"}, "values": {"filled_shells": {"Ba 5p": {"electrons_per_atom": 5.9, "centre_eV": -12.84, "lower_mark_eV": -12.9, "upper_mark_eV": -11.9}, "La 5d": {"electrons_per_atom": 1.3, "centre_eV": -4.43, "lower_mark_eV": -6.2, "upper_mark_eV": -2.6}, "La 4f": {"electrons_per_atom": 0.3, "centre_eV": -3.46, "lower_mark_eV": -5.4, "upper_mark_eV": -2.1}, "W 5d": {"electrons_per_atom": 3.2, "centre_eV": -5.15, "lower_mark_eV": -6.3, "upper_mark_eV": -0.6}, "O 2p": {"electrons_per_atom": 5.0, "centre_eV": -3.94, "lower_mark_eV": -5.9, "upper_mark_eV": -2.6}}, "shares_within_0.3_eV_of_the_valence_band_top_percent": {"W 5d": 51, "O 2p": 36, "La 5d": 5, "Sr 4d": 2, "Ba 5d": 2, "La 4f": 1, "the rest": 3}, "shares_within_0.3_eV_of_the_conduction_band_bottom_percent": {"W 5d": 61, "La 5d": 16, "O 2p": 12, "Ba 5d": 4, "Sr 4d": 3, "La 4f": 1, "the rest": 3}, "shares_of_the_highest_filled_state_percent": {"W 5d": 50, "O 2p": 38, "Sr 4d": 3, "La 4f": 2, "Ba 5d": 2, "the rest": 4}, "shares_of_the_lowest_empty_state_percent": {"W 5d": 64, "La 5d": 18, "O 2p": 8, "Ba 5d": 4, "Sr 4d": 3, "the rest": 2}, "other_spins_edge_below_the_valence_band_top_eV": 2.39, "other_spins_edge_above_the_conduction_band_bottom_eV": 0.29, "top_and_bottom_have_opposite_spins": false}, "ground_state": {"method": "r²SCAN+U", "program": "our DFT code", "energy_above_hull_meV_per_atom": 78, "magnetic_order": "ferromagnetic", "kind_of_order_is_decided_in_this_method": false}, "notes_on_the_results": {"notes": ["The highest energy at which Ba 5p holds most of the states is −12.65 eV, and the next band begins 5.85 eV above that.", "The remaining notes are on the crystal's structure and ground state.", "The lowest calculated mixture of competing phases rests on the fitted energy of W, with which that metal's compounds are usually off by 0.1 eV for each of its atoms, and seldom by over 0.3. Alloys and other metal-rich compounds of W are left out in r²SCAN+U, and one of them might lower the mixture.", "The magnetic order is undecided, since the lowest states are too close to rank with confidence.", "The gap depends on the order: in r²SCAN+U and on the same k-points, another state, with opposed spins and no net moment, has a gap that is 0.19 eV wider.", "The electrons with a U may settle in several states, and this is the lowest that a search found in this cell."]}, "run_times": {"this_property": ["Our DFT code, r²SCAN+U single point with density of states, 2 runs (20 atoms, 60 k-points, 630-point k-mesh for the density of states, spin-polarised): 3.8 to 5.9 min each on 16 vCPUs (AMD EPYC).", "Of these, the runs added for the analysis of the shells (methods run: r²SCAN+U) used 60 vCPU-minutes.", "Of these, the runs added for the analysis of the band edges (methods run: r²SCAN+U) used 94 vCPU-minutes.", "A calculation may also rest on runs that weren't added for it."]}}